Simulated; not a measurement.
{"title": "Infrared bands of the groups that end hydroxylated monoclinic HfO₂(001), with 7.6 bridging OH per nm²", "sort": "a face's ending", "surface": "hydroxylated monoclinic HfO₂(001), with 7.6 bridging OH per nm²", "series": [{"series": "faces that are ended with OH", "what_changes": "the surface", "here": "hydroxylated monoclinic HfO₂(001), with 7.6 bridging OH per nm²"}], "method": {"structures": "The slab was cut from the bulk crystal, with 4 trilayers, of which the lowest is held. Water was split on it, at places that were sought with the learned potential PET-MAD and ranked in r²SCAN+rVV10. Its back has the same ending, which is held too. r²SCAN+rVV10 in our DFT code relaxed the slab. The periodic cell is 10.18 by 10.37 Å at 90°, with about 10 Å of vacuum along z. For this record each method relaxed all but the 36 held atoms again, in that same cell, by our quasi-Newton optimiser on VASP's forces, to 0.015 eV/Å unless a doubt says otherwise.", "dft": "Plane-wave PAW DFT in VASP 6.6.1, with a cutoff of 520 eV, the Γ point alone, Gaussian smearing of 0.01 eV, a dipole correction, and no spin unless a note says so. A value is r²SCAN+rVV10's unless it names another method.", "vibrations": "Each method's force constants are from central differences of its forces, at ±0.03 Å, or ±0.015 Å for an H on C, N, O, F or another H. Only the atoms whose positions are listed move: the top's ending groups, and usually the atoms that hold them. The others are held in place, and atoms that a translation of the slab relates share their constants.", "bands": "A band gathers nearby modes with one assignment, and gives their summed intensity and their mean wavenumber, weighted by the intensities of r²SCAN+rVV10's modes. Another method's modes, and those with every moving H replaced by D, are matched by overlap, and left out where that is poor. Modes under 300 cm⁻¹ aren't given, nor the slab's own, nor most that are dark because like groups move out of phase. A band's coupling is the kinetic energy that the held neighbours would have as free masses, as a share of its own. It's stated from 4%, where the band is less sure, and the band is left out from 8%, or from 30% for a ligand's own motion. Some that are given still lie among the slab's own phonons, and would mix with them.", "assignments": "Our code makes the assignments, by each bond's share of the potential energy and the bends' kinetic energies. Shares are rough for bends, and for bonds in a ring or a bridge, so a name with a share under half is unsure too. “On” lists a group's bonded neighbours, and a dash says nothing of a bond's order. Symmetric and antisymmetric compare a bridge's bonds to like atoms, and otherwise the like bonds of the atom that is named first. A group is called hydrogen-bonded if its H points towards a C, N, O or F within 2.2 Å, and weakly so within 2.6 Å. Those limits are 2.3 and 2.9 Å for a heavier chalcogen or halogen, and 1.8 and 2.05 Å for a hydride. A force constant is the Cartesian one between the bond's two atoms, along the bond, and not a valence one.", "intensities": "An intensity is the usual double-harmonic one, per mole of cells, for only the named directions of the field. The normal one is from the slope of the whole cell's dipole, so it includes the slab's screening, and is that for a field in the vacuum. The in-plane one sums both directions, from PBEsol's Born charges by perturbation theory, with no dipole correction. These are rough on so few k-points, and what their sum misses zero by is taken off the slab's own heavy atoms. ", "anharmonicity": "“With anharmonicity” is an estimate for stretches of H, which takes each bond as a Morse oscillator whose exponent is from DFT's forces at ±0.06 Å, with one exponent for all of a carbon's H. It's rough for hydrogen-bonded groups."}, "known_errors": ["Against 27 measured bands of groups on oxides and nitrides, mostly as powders or films, r²SCAN+rVV10's wavenumbers (with anharmonicity for stretches of H, and otherwise harmonic) are a median 1.5% off, or 27 cm⁻¹, with 11 too high. 25 are within 6%, and the worst is 9% off. Of 24 differences of 20 cm⁻¹ or more between like bands, 19 have the right sign, and their median error is 60%. 2 more measured bands couldn't be matched with a calculated one. 1 hadn't finished, and couldn't turn the verdict. That missed our marks, which were a median of 2.5%, nine in ten within 6%, four signs in five, and differences to 50%.", "Intensities weren't checked on surfaces. In 21 measured bands of 8 small gases, r²SCAN+rVV10's are a median 18% off, and lie between 0.7 and 1.6 times the measured ones, which are themselves unsure by 10 to 20%.", "On 10 structures, letting one more shell of atoms move moved the bands above 1200 cm⁻¹ by a median of under 0.1% (at most 0.9%), and moved or split the lower ones by a median 0.7% (at most 7.4%). The former's intensities of over 10 km/mol changed by a median of under 1% (at most 87%).", "On 10 structures, a cutoff of 800 eV with finer grids (or on a metal a finer k-mesh and semicore shells) moved the bands above 1200 cm⁻¹ by a median 0.4% (at most 0.9%), and moved or split the lower ones by a median 0.2% (at most 2.1%). The former's intensities of over 10 km/mol changed by a median 3% (at most 25%).", "Wavenumbers are unscaled, and are for this one structure at rest, with its periodic images moving in phase. Overtones, Fermi resonances, line widths, temperature, other conformers and sites, and coupling to groups that are held are all left out."], "on_this_surface": {"moving_atoms": "H₈O₈", "modes_given": "24 of 48", "bands": [{"assignment": "O–H stretch of OH on two Hf", "at": "O113 O114 O115 O116", "modes": 4, "harmonic_per_cm": {"r²SCAN+rVV10": 3819, "rev-vdW-DF2": 3699, "PBEsol": 3712, "HSE06-D3(BJ)": 3884}, "with_anharmonicity_per_cm": 3633, "harmonic_with_D_per_cm": 2780, "normal_intensity_km_per_mol": {"r²SCAN+rVV10": 44, "rev-vdW-DF2": 43, "PBEsol": 42, "HSE06-D3(BJ)": 54}, "in_plane_intensity_km_per_mol": {"PBEsol": 260}, "bond_Å": {"r²SCAN+rVV10": 0.961, "rev-vdW-DF2": 0.971, "PBEsol": 0.971, "HSE06-D3(BJ)": 0.957}, "force_constant_eV_per_Å2": 49.6}, {"assignment": "O–H stretch of hydrogen-bonded OH on two Hf", "at": "O101 O102 O103 O104", "modes": 4, "harmonic_per_cm": {"r²SCAN+rVV10": 3440, "rev-vdW-DF2": 3245, "PBEsol": 3146, "HSE06-D3(BJ)": 3570}, "range_per_cm": [3440, 3445], "with_anharmonicity_per_cm": 3209, "harmonic_with_D_per_cm": 2504, "normal_intensity_km_per_mol": {"r²SCAN+rVV10": 16, "rev-vdW-DF2": 12, "PBEsol": 9.7, "HSE06-D3(BJ)": 23}, "in_plane_intensity_km_per_mol": {"PBEsol": 5300}, "bond_Å": {"r²SCAN+rVV10": 0.981, "rev-vdW-DF2": 0.995, "PBEsol": 1.002, "HSE06-D3(BJ)": 0.974}, "force_constant_eV_per_Å2": 40.6, "hydrogen_bond": "1.96 Å from H to O"}, {"assignment": "bend of OH on two Hf", "at": "O101 O102 O103 O104", "modes": 4, "harmonic_per_cm": {"r²SCAN+rVV10": 1108, "rev-vdW-DF2": 1104, "PBEsol": 1127, "HSE06-D3(BJ)": 1103}, "range_per_cm": [1108, 1112], "harmonic_with_D_per_cm": 801, "normal_intensity_km_per_mol": {"r²SCAN+rVV10": 4.1, "rev-vdW-DF2": 3.1, "PBEsol": 2.7, "HSE06-D3(BJ)": 5.5}, "in_plane_intensity_km_per_mol": {"PBEsol": 650}}, {"assignment": "bend of OH on two Hf", "at": "O113 O114 O115 O116", "modes": 4, "harmonic_per_cm": {"r²SCAN+rVV10": 715, "rev-vdW-DF2": 696, "PBEsol": 708, "HSE06-D3(BJ)": 722}, "range_per_cm": [709, 718], "harmonic_with_D_per_cm": 539, "normal_intensity_km_per_mol": {"r²SCAN+rVV10": 90, "rev-vdW-DF2": 110, "PBEsol": 130, "HSE06-D3(BJ)": 79}, "in_plane_intensity_km_per_mol": {"PBEsol": 160}}, {"assignment": "bend of OH on two Hf", "at": "O101 O102 O103 O104", "coupling_percent": 5, "modes": 4, "harmonic_per_cm": {"r²SCAN+rVV10": 629, "rev-vdW-DF2": 635, "HSE06-D3(BJ)": 625}, "range_per_cm": [623, 644], "normal_intensity_km_per_mol": {"r²SCAN+rVV10": 82, "rev-vdW-DF2": 42, "HSE06-D3(BJ)": 110}}, {"assignment": "antisymmetric Hf–O stretch of OH on two Hf", "at": "O101 O102 O103 O104", "share_percent": 53, "mixed_with": "symmetric Hf–O stretch of OH on two Hf (17%); bend of OH on two Hf (17%)", "coupling_percent": 5, "modes": 4, "harmonic_per_cm": {"r²SCAN+rVV10": 520, "rev-vdW-DF2": 509, "PBEsol": 505, "HSE06-D3(BJ)": 524}, "range_per_cm": [480, 524], "normal_intensity_km_per_mol": {"r²SCAN+rVV10": 0.1, "rev-vdW-DF2": 0.9, "PBEsol": 0.5, "HSE06-D3(BJ)": 2.1}, "in_plane_intensity_km_per_mol": {"PBEsol": 570}, "bond_Å": {"r²SCAN+rVV10": 2.151, "rev-vdW-DF2": 2.154, "PBEsol": 2.148, "HSE06-D3(BJ)": 2.15}, "force_constant_eV_per_Å2": 5.0}], "strongest_left_out_for_their_coupling": ["bend of OH on two Hf", "antisymmetric Hf–O stretch of OH on two Hf", "symmetric Hf–O stretch of OH on two Hf", "Hf–O stretch of OH on two Hf"], "agreement": "rev-vdW-DF2's wavenumbers lie a mean 2.2% below r²SCAN+rVV10's, and it agrees on the order of 3 of 3 pairs of bands 20 to 200 cm⁻¹ apart. PBEsol's wavenumbers lie a mean 2.7% below r²SCAN+rVV10's, and it agrees on the order of 1 of 1 pair of bands 20 to 200 cm⁻¹ apart. HSE06-D3(BJ)'s wavenumbers lie a mean 1.0% above r²SCAN+rVV10's, and it agrees on the order of 3 of 3 pairs of bands 20 to 200 cm⁻¹ apart.", "positions_Å": "O101 5.56 4.40 15.07; O102 0.47 9.58 15.07; O103 5.56 9.58 15.07; O104 10.65 4.40 15.07; H109 6.18 5.01 15.52; H110 6.18 10.19 15.52; H111 1.09 10.19 15.52; H112 11.27 5.01 15.52; O113 8.00 9.03 15.73; O114 2.91 9.03 15.73; O115 13.09 3.85 15.73; O116 8.00 3.85 15.73; H117 3.44 8.39 16.20; H118 8.53 8.39 16.20; H119 8.53 3.20 16.20; H120 13.62 3.20 16.20"}, "run_times": ["r²SCAN+rVV10 relaxation in VASP, after a rough warm-up in PBEsol, 2 runs (120 atoms): 1,186 to 9,209 s each on 32 vCPUs (AMD EPYC).", "r²SCAN+rVV10 force constants and dipole derivatives by finite differences in VASP, after a rough warm-up in PBEsol, 2 runs (120 atoms): 4,080 to 4,748 s each on 32 vCPUs (AMD EPYC, Intel Xeon).", "rev-vdW-DF2 relaxation in VASP, after a rough warm-up in PBEsol, 2 runs (120 atoms): 780 to 6,722 s each on 16 vCPUs (AMD EPYC).", "rev-vdW-DF2 force constants and dipole derivatives by finite differences in VASP, after a rough warm-up in PBEsol, 2 runs (120 atoms): 2,551 to 4,138 s each on 16 vCPUs (AMD EPYC).", "PBEsol relaxation in VASP, after a rough warm-up in PBEsol, 2 runs (120 atoms): 682 to 4,485 s each on 16 vCPUs (AMD EPYC).", "PBEsol force constants and dipole derivatives by finite differences in VASP, after a rough warm-up in PBEsol, 2 runs (120 atoms): 1,668 to 1,953 s each on 16 vCPUs (AMD EPYC).", "PBEsol Born charges by perturbation theory in VASP, after a rough warm-up in PBEsol (120 atoms): 6,063 s on 16 vCPUs (AMD EPYC).", "HSE06-D3(BJ) relaxation in VASP, after a rough warm-up in PBEsol, 2 runs (120 atoms): 6,063 to 38,901 s each on 32 vCPUs (AMD EPYC).", "HSE06-D3(BJ) force constants and dipole derivatives by finite differences in VASP, after a rough warm-up in PBEsol, 2 runs (120 atoms): 17,194 to 26,861 s each on 32 vCPUs (AMD EPYC)."]}